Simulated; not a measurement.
{"formula": "Tl2CaNpS4", "space_group": "P2/m", "property": "refractive index and optical absorption", "method": {"name": "r²SCAN+rVV10 by independent particles, moved to HSE06's gap, without excitons, local fields, phonons or spin–orbit coupling", "program": "dft", "known_error": "We have no test on magnets, and in our tests on 54 other crystals with direct gaps over 1.2 eV, it missed the refractive index measured below the gap by 3% on average."}, "notes": ["In a magnet one shift for all transitions is crude, and those within an ion's own shell, which colour many such crystals, are missing. With Tl and Np, spin–orbit coupling could lower the edge by anything from almost nothing to about 1.2 eV, and no value from this spectrum is corrected for that. If p, d or f levels of Tl and Np form a band edge, spin–orbit coupling mixes them, which can brighten a weak or forbidden transition, though not one that parity forbids, and can shrink the spread between polarisations. r²SCAN+rVV10 misplaces the f levels of Np, so the transitions from or to them are unreliable.", "Spin–orbit coupling, which is left out, splits a partly filled f shell, and may change the gap and this spectrum markedly.", "The onsets share the error of HSE06's gap. We have no test on such magnets, and in our tests on four magnetic dioxides of actinides HSE06 missed the measured gap by 0.3 eV on average.", "The remaining notes are on the crystal's structure and ground state.", "A partly filled 5f shell has several states in r²SCAN, and a calculation can end in one that is up to 0.1 eV per atom above the lowest, with another gap and another ranking of the magnetic orders.", "The ground state's moments on neptunium are the spins alone, without the orbital moments that spin–orbit coupling brings. The real moments on neptunium, and their order, may be quite different, or they may vanish.", "r²SCAN puts the filled 5f levels of neptunium too high and the empty ones too low, so the real gap may be much wider than r²SCAN's.", "r²SCAN+rVV10 can choose the wrong magnetic order, or give one to a crystal that really has none."], "caution": "Some of these results are doubtful; see the notes after them.", "structure": {"cell": {"a": 6.965, "b": 4.068, "c": 7.765, "beta": 107.36}, "sites": [["Tl", "1a", 0, 0, 0], ["Tl", "1e", 0.5, 0.5, 0], ["Ca", "1f", 0, 0.5, 0.5], ["Np", "1g", 0.5, 0, 0.5], ["S", "2m", 0.2504, 0, 0.7004], ["S", "2n", 0.2775, 0.5, 0.2991]], "relaxed_in": "r²SCAN+rVV10", "starting_structure": "a calculated one from the Alexandria database"}, "values": {"refractive_index_at_long_wavelengths": 2.56, "electronic_permittivity": 6.57, "refractive_index_at_589_nm": 2.83, "refractive_index_at_589_nm_by_polarisation": {"at 38° from a": 2.73, "along b": 2.86, "at 21° from c": 2.91}, "birefringence_at_long_wavelengths": 0.141, "birefringence_at_589_nm": 0.184, "abbe_number": null, "onset_of_direct_absorption_at_1_per_μm_eV": 2.21, "onset_above_band_gap_eV": 0.74, "onset_of_direct_absorption_at_10_per_μm_eV": 3.08, "direct_absorption_at_589_nm_per_μm": 0.27, "efficiency_of_an_ideal_solar_cell_0.5_μm_thick_by_direct_absorption_percent": 11.6}, "ground_state": {"method": "r²SCAN+rVV10", "program": "dft", "energy_above_hull_meV_per_atom": 16, "magnetic_order": "antiferromagnetic"}, "notes_on_the_results": {"notes": ["Every transition is moved up by 0.87 eV, which makes the least direct gap 2.04 eV, as in HSE06. The band gap in HSE06 is 1.47 eV, and without phonons nothing is absorbed between the two.", "The transition across r²SCAN+rVV10's least direct gap is forbidden or nearly so: its Kane energy 2|p|²/m is under 0.01 eV. The first transition at that point whose mean Kane energy is 1 eV or more lies 2.51 eV higher.", "Some polarisation reaches 1 per μm at 2.17 eV, and at 2.32 eV all of them do, a spread of 0.15 eV. The first polarisation lies along b and the last at 25° from c, 90° apart.", "Up to 9 eV, the mean ε₂, smoothed by 0.1 eV, has a peak of 11 at 5.8 eV.", "Light of 589 nm lies above the direct gap, so the index there is the real part of a complex one, which we haven't tested and which can change fast with the wavelength. The mean index rises by 0.1374 from 656 to 486 nm, for an Abbe number of 13.4, which doesn't count, since the crystal absorbs at or near those wavelengths.", "Sunlight (AM1.5G) offers 30.1 mA/cm² above the band gap of 1.47 eV, of which a film 500 nm thick on a mirror, with no reflection at its front, absorbs 11.0 by direct transitions. With only the radiative loss of a perfect absorber with that gap, a film's efficiency would be 11.6%. With so indirect a gap a real film also absorbs with a phonon's help, as silicon does, and could be far more efficient."]}, "run_times": {"this_property": ["HSE06 single point with band energies, 2 runs (16 atoms, 18 k-points, bands at 8 k-points, spin-polarised): 10 to 13 min each on 16 vCPUs (Intel Xeon).", "PBEsol+U single point, 2 runs (16 atoms, 8 k-points, spin-polarised): 27 s to 2.5 min each on 4 vCPUs (Intel Xeon).", "PBEsol+U search for the lowest filling of the orbitals (16 atoms, 8 k-points, spin-polarised, light settings): 2.4 min on 4 vCPUs (Intel Xeon).", "r²SCAN+rVV10 single point with independent-particle optics, 2 runs (16 atoms, 100 k-points, spin-polarised): 6.0 min (1 k-point for the optics, 59 empty bands) and 34 min (110 empty bands, k·p interpolation between the k-points) on 16 vCPUs (Intel Xeon).", "Together these used 17 vCPU-hours."]}}